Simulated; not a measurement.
{"formula": "SnVO(PO4)", "space_group": "P-1", "property": "band gap", "method": {"name": "HSE06, without phonons or spin–orbit coupling, but for the values that name the coupling", "program": "dft", "known_error": "In our tests on seven magnetic oxides of Ti or V, HSE06's gap was 0.9 to 2.2 eV wider than the measured one."}, "notes": ["HSE06 can hold up moments and open a false gap in a compound that is really a metal, as many with one d electron or a mixed valence are.", "That is with the moments along c, and is only an estimate, since a magnet's band edges may be other states in the two methods.", "Coordinates of k are in the reciprocal axes of the conventional cell.", "The remaining notes are on the crystal's structure and ground state.", "r²SCAN+U can choose the wrong magnetic order, or give one to a crystal that really has none."], "caution": "The crystal's structure or ground state is in some doubt; see the notes after the results.", "values": {"band_gap_eV": 2.27, "gap_type": "indirect", "valence_top_at": "zone-boundary point k = (0.5, 0, −0.5)", "conduction_bottom_at": "Γ", "least_direct_gap_eV": 2.37, "least_direct_gap_at": "zone-boundary point k = (0.5, 0, −0.5)", "band_gap_with_spin_orbit_eV": 2.27, "sizes_of_the_largest_moments_within_atomic_spheres_μB": {"V": 1.53}}, "structure": {"cell": {"a": 5.269, "b": 6.575, "c": 6.868, "alpha": 112.88, "beta": 107.64, "gamma": 95.55}, "sites": [["Sn", "2i", 0.099, 0.2779, 0.0305], ["V", "2i", 0.3414, 0.8649, 0.741], ["P", "2i", 0.3249, 0.3074, 0.6037], ["O", "2i", 0.0695, 0.2632, 0.3957], ["O", "2i", 0.2635, 0.1661, 0.7259], ["O", "2i", 0.2774, 1.0031, 0.0377], ["O", "2i", 0.4079, 0.5639, 0.771], ["O", "2i", 0.4353, 0.7575, 0.4695]], "relaxed_in": "r²SCAN+U (U = 1 eV on V)", "starting_structure": "a calculated one from the Materials Project"}, "ground_state": {"method": "r²SCAN+U", "program": "dft", "energy_above_hull_meV_per_atom": 0, "band_gap_eV": 1.12, "band_gap_with_spin_orbit_eV": 1.11, "magnetic_order": "antiferromagnetic", "kind_of_order_is_decided_in_this_method": false}, "notes_on_the_results": {"notes": ["Spin–orbit coupling doesn't change the gap in r²SCAN+U on this structure, and so is taken not to change HSE06's.", "The remaining notes are on the crystal's structure and ground state.", "The magnetic order is undecided, since the lowest states are too close to rank with confidence.", "The gap depends on the order: in r²SCAN+U and on the same k-points, another state, with a net moment of 2.0 μB per formula unit, has a gap that is 0.32 eV narrower."]}, "run_times": {"this_property": ["HSE06 single point with band energies (16 atoms, 36 k-points, bands at 2 k-points, spin-polarised): 4.5 min on 16 vCPUs (AMD EPYC)."]}}